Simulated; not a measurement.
{"formula": "Cs2Cd2Te2S", "space_group": "C2/m", "property": "effective masses", "method": {"name": "r²SCAN+rVV10 without spin–orbit coupling or phonons, as the bare bands' conductivity masses, averaged over each edge's carriers at 300 K", "program": "The DFT code and BoltzTraP2 26.3.1", "known_error": "In our tests against HSE06 with spin–orbit coupling, r²SCAN's mean masses were 8% off for the electrons of 12 semiconductors and 13% off for the holes of nine, which were mostly too light."}, "notes": ["A carrier's mass is the harmonic mean over directions.", "The distance to the next band is the least at one k-point, among the states within 0.1 eV of the edge.", "Spin–orbit coupling on its heavy atoms can change the masses markedly.", "Coordinates of k are in the reciprocal axes of the conventional cell.", "The remaining notes are on the crystal's structure and ground state.", "The gap in r²SCAN+rVV10 is typically 20 to 30% too narrow, by our tests.", "With spin–orbit coupling a gap in r²SCAN+rVV10 is usually too narrow, so it needn't be nearer the real one than the gap without."], "caution": "Some of these results are doubtful; see the notes after them.", "structure": {"cell": {"a": 14.638, "b": 4.642, "c": 8.9, "beta": 121.45}, "sites": [["Cs", "4i", 0.4448, 0, 0.6827], ["Cd", "4i", 0.188, 0, 0.0717], ["Te", "4i", 0.1898, 0, 0.7424], ["S", "2a", 0, 0, 0]], "relaxed_in": "r²SCAN+rVV10", "starting_structure": "a calculated one from the Alexandria database"}, "values": {"electron_mass_mₑ": 0.41, "electron_masses_by_direction_mₑ": {"along b": 0.21, "at 7° from a": 0.48, "at 7° from the normal to the ab plane": 3.8}, "electron_density_of_states_mass_mₑ": 0.99, "effective_density_of_conduction_states_at_300_K_per_cm3": 2.5e+19, "conduction_bottom_at": "zone-boundary point k = (1, 0, 0)", "distance_to_the_next_conduction_band_eV": 0.61, "hole_mass_mₑ": 0.88, "hole_masses_by_direction_mₑ": {"along b": 0.38, "at 10° from the normal to the ab plane": 2.0, "at 10° from a": 3.7}, "hole_density_of_states_mass_mₑ": 1.3, "effective_density_of_valence_states_at_300_K_per_cm3": 3.7e+19, "valence_top_at": "Γ", "distance_to_the_next_valence_band_eV": 0.1}, "ground_state": {"method": "r²SCAN+rVV10", "program": "dft", "energy_above_hull_meV_per_atom": 8, "magnetic_order": "none"}, "notes_on_the_results": {"notes": ["HSE06 puts the conduction bottom at Γ, so the electrons' masses may differ from these."]}, "run_times": {"this_property": ["r²SCAN+rVV10 single point with band energies (7 atoms, 45 k-points, bands at 64 k-points): 23 s on 4 vCPUs (Intel Xeon).", "r²SCAN+rVV10 single point with band energies, 4 runs (7 atoms, 45 k-points): from 10 s (bands at 258 k-points) to 12 s (bands at 320 k-points) on 16 vCPUs (AMD EPYC), summing to 45 s.", "BoltzTraP2, band interpolation and Boltzmann transport (7 atoms, 4 bands, 568 irreducible k-points): 7 s on 4 vCPUs (AMD EPYC).", "Together these used 14 vCPU-minutes."]}}